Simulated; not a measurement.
{"formula": "RbAgAu2S2", "space_group": "C2/m", "property": "Mössbauer parameters", "of": {"nucleus": "197Au"}, "method": {"name": "r²SCAN+rVV10", "program": "dft", "known_error": "Those of linear gold(I) were 11 to 38% too small, and those of square-planar gold(III) up to 1.9 mm/s off, most of all where the measured one is near zero."}, "notes": ["Spin–orbit coupling is left out, which can move the gradients at and beside Au. In our tests it moved some heavy elements' by next to nothing, and Bi's in Bi₂Se₃ by over half.", "The remaining notes are on the crystal's structure and ground state.", "r²SCAN+rVV10 puts Cu's and Ag's filled d levels too high, so such a compound's gap is typically 0.6 to 1.1 eV too narrow, and can close.", "With spin–orbit coupling a gap in r²SCAN+rVV10 is usually too narrow, so it needn't be nearer the real one than the gap without."], "values": {"sites": {"Au": {"isomer_shift_mm_per_s": null, "quadrupole_splitting_mm_per_s": -5.14, "Vzz_1e21_V_per_m2": -48.3, "asymmetry": 0.14, "Vzz_axis": "towards a neighbouring S"}}}, "structure": {"cell": {"a": 9.888, "b": 6.291, "c": 5.092, "beta": 93.63}, "sites": [["Rb", "2a", 0, 0, 0], ["Ag", "2d", 0, 0.5, 0.5], ["Au", "4f", 0.25, 0.25, 0.5], ["S", "4i", 0.3256, 0, 0.8134]], "relaxed_in": "r²SCAN+rVV10", "starting_structure": "a guess, made by putting other elements into another crystal's structure, and relaxing or resizing it with learned potentials"}, "ground_state": {"method": "r²SCAN+rVV10", "program": "dft", "energy_above_hull_meV_per_atom": 5, "magnetic_order": "none"}, "notes_on_the_results": {"notes": ["The parameters are for atoms at rest. Velocities are for the γ ray of 77.3 keV. The splitting has the sign of eQVzz, for the ground level's tabulated quadrupole moment Q of +547 mb (Stone, IAEA, INDC(NDS)-0833, 2021).", "At Au the isomer shift comes out as +2.37 mm/s.", "By Löwdin's projections in the DFT code, Au's d orbitals hold 9.69 electrons, and dxy + dx²−y² − (dxz + dyz)/2 − dz² is +0.24, with z along the axis of Vzz. These counts move charge from anions to cations, so they compare only between sites with like neighbours, and to about 0.03 electron. A positive imbalance makes Vzz more positive, but uneven p orbitals, which aren't counted, often outweigh it.", "The isomer shift is against a source in Pt, from the density at the nucleus by a straight line that is fitted to the measured shifts of 12 sites. It misses those by nearly a fifth of their range, so the shift isn't given as a value."]}, "run_times": {"this_property": ["r²SCAN+rVV10 single point with electric field gradients (6 atoms, 240 k-points): 24 s on 4 vCPUs (Intel Xeon).", "r²SCAN+rVV10 single point (6 atoms, 240 k-points): 22 s on 4 vCPUs (AMD EPYC).", "Together these used 3.1 vCPU-minutes."]}}